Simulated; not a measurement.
{"formula": "YN", "space_group": "Fm-3m", "property": "core-level binding energy in X-ray photoemission", "of": {"line": "N 1s"}, "method": {"name": "HSE06 without the valence electrons' spin–orbit coupling, with a core electron taken out of one atom in a supercell of 32 atoms, and the valence electrons relaxed (ΔSCF)", "program": "dft", "known_error": "In our tests without moments, this calculation in HSE06 missed 25 measured lines of B to Ti by 0.45 eV on average, mostly on the low side."}, "notes": ["The hole leaves the supercell charged. The DFT code adds 0.28 eV for its periodic images, with the electrons' permittivity of 9.6 that it gives in r²SCAN.", "Counted from the valence band's top, an energy tells as much of that top as of the atom's charge, and a spectrum that is counted from the Fermi level would lie higher.", "The energies are the calculation's own, with no measured line to set their scale. In the supercell, the DFT code's search for a lower state of the electrons was off. Satellites, vibrations and surfaces are left out."], "values": {"binding_energy_from_the_valence_band_top_eV": 393.84, "counted_from": "the valence band's top"}, "structure": {"cell": {"a": 4.896}, "sites": [["Y", "4a", 0, 0, 0], ["N", "4b", 0.5, 0.5, 0.5]], "relaxed_in": "r²SCAN", "starting_structure": "a measured one from the Crystallography Open Database"}, "ground_state": {"method": "r²SCAN", "program": "dft", "energy_above_hull_meV_per_atom": 0, "magnetic_order": "none"}, "notes_on_the_results": {"notes": ["The same calculation in plain r²SCAN gives 394.72 eV. Part of that difference is the core's own, and alike in all of the element's crystals.", "The remaining notes are on the crystal's structure and ground state.", "At its size, the gap in r²SCAN is typically 20 to 40% too narrow, by our tests, and can be under half the real one."]}, "run_times": {"this_property": ["HSE06 single point (2 atoms, 432 k-points): 8 s on 16 vCPUs (AMD EPYC).", "r²SCAN DFPT permittivity and Born charges with their ground state (2 atoms, 10×10×10 k-mesh, 15×15×15 k-mesh for the density and further k-points of its own for the field's response): 8 s on 4 vCPUs (AMD EPYC).", "pydefect, image-charge correction: 1 s on 4 vCPUs (Intel Xeon).", "HSE06 ΔSCF core-level binding energy from a ground state and a spin-polarised core-hole run (32 atoms, 3×3×3 k-mesh): 2.5 min on 16 vCPUs (AMD EPYC).", "r²SCAN single point (2 atoms, 432 k-points): 7 s on 4 vCPUs (Intel Xeon).", "r²SCAN ΔSCF core-level binding energy from a ground state and a spin-polarised core-hole run (32 atoms, 3×3×3 k-mesh): 10 s on 16 vCPUs (AMD EPYC).", "Together these used 47 vCPU-minutes."]}}